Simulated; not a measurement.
{"material": "A free film of wurtzite (P6₃mc) GaN with (0001) faces, 6 layers of cations thick, in a 2×2 cell, at its crystal's own lattice, with 2 × (OH⁻ added on the polarisation's positive face and H⁺ added on its negative one) in the cell", "series": ["A free film of a compound in the phase wurtzite (P6₃mc) with (0001) faces, 6 layers of cations thick, in a 2×2 cell, at its crystal's own lattice, with 2 × (OH⁻ added on the polarisation's positive face and H⁺ added on its negative one) in the cell. What changes is the compound.", "A free film of wurtzite (P6₃mc) GaN with (0001) faces, 6 layers of cations thick, in a 2×2 cell, at its crystal's own lattice. What changes is what cancels the polarisation's bound charge.", "A free film of wurtzite (P6₃mc) GaN with (0001) faces, 6 layers of cations thick, in a 2×2 cell, at its crystal's own lattice, with n × (OH⁻ added on the polarisation's positive face and H⁺ added on its negative one) in the cell. What changes is the number n."], "method": "Plane-wave PAW DFT in VASP 6.6.1, with static nuclei and a 600 eV cutoff, on a neutral periodic film of Ga24N24H4O2 with 14 Å of vacuum and a dipole correction. It was cut from the crystal's r²SCAN+rVV10 structure (indexed on a cell of 3.185, 3.185 and 5.188 Å at 90.0°, 90.0° and 120.0°), with a face of 6.369 × 6.369 Å at 60.0°. Energies are on a 3×3 k-mesh. There is no vibrational energy, substrate or electrode. The learned potential PET-MAD, with an electrostatic term of ours, relaxed 882 arrangements of a face on 1 cut of the crystal, with the inside held, and then 30 whole films. It also relaxed 1 start made from the forms that like films take at another thickness or strain, in a smaller cell or in a like compound. With steps from PET-MAD, r²SCAN+rVV10 relaxed 3 structures, and this is the lowest that keeps the phase. The others ended +0.09 and +0.14 eV from it. No larger cell was searched, and no other phase unless this film or a like one fell into it. Its cations were cut only as they can be in the face's smallest cell. Every atom was free, with no symmetry. The other functionals' values are single points on that structure and on its crystal's. By our own marks, a film keeps its phase if at most a twentieth of its middle layers' bonds break, as few are new, and as vectors they lie within 0.28 Å of the crystal's on average. A bond that moves by over 1.2 Å counts as broken.", "known_errors": ["We have no measured energy for this sort of ending.", "The crystals' ionisation energies in HSE06, one-shot or self-consistent, against 9 from photoemission on oxides and GaN: 7% off on average (our mark is 10%), and 3 are too large in size; the changes between them are 71% off (mark 50%), and 24 of 27 go the right way. This missed our marks.", "A search with twice the effort, from another seed, found a lower form, by over 0.02 J/m², in 3 of 34 films with an ending or moved ions that keep their phase. The largest gain was 0.09 J/m², or 8% of their mean surface energy.", "The records give the forms so found, but a film with no such start may have missed as much.", "With hydrogen on the faces, the levels depend on which of several nearly tied arrangements is lowest. In 33 of our first 94 watered films with several forms, those within 0.1 eV of each other differed by over 0.5 eV in the vacuum's step, and by up to 1.9 eV, or 30% of an ionisation energy.", "In PBEsol, Quantum ESPRESSO's energies for each area differ from VASP's by 1.1% on average, in 82 of our bare films.", "On average over the 22 of our bare GaN films that had both, one-shot HSE06 differs from self-consistent HSE06 by 0.2% in the energy for each area, +0.15 eV (+2.4%) in the ionisation energy and -0.00 eV (-0.1%) in the gap."], "doubts": ["Some of these results are doubtful; see the notes after them."], "thickness_at_the_crystal's_density_nm": 1.56, "r²SCAN+rVV10_phase": "Of the 48 bonds that its middle has as cut, it has broken 0, and it has made 0 new. As vectors they lie 0.09 Å from the crystal's. The coordination there is 3.9. So it keeps its phase.", "energies": {"about": "The film's energy over that of its crystal and the gases, for the area of its two faces, so it's their mean. The cell takes up 2 H2O, as free molecules at 0 K.", "excess_energy_J_per_m2": {"r²SCAN+rVV10": 1.205, "r²SCAN": 1.05, "PBEsol": 1.008, "LDA": 0.994, "spread_as_percent_of_the_main_value": 18}, "the_compound's_usual_phase": "wurtzite (P6₃mc)", "the_film's_energy_over_that_phase's_crystal_and_the_gases_meV_per_cation": {"r²SCAN+rVV10": 220.3, "r²SCAN": 191.8, "PBEsol": 184.2, "LDA": 181.7}, "energy_of_the_change_from_the_bare_film_eV": {"for": "each pair of charges", "r²SCAN+rVV10": -5.045, "r²SCAN": -4.927, "PBEsol": -4.554, "LDA": -4.886, "methods_agree_on_the_sign": "yes"}}, "r²SCAN+rVV10_stress": {"about": "The film's stress beyond its crystal's, as the mean of its two faces. It's positive where a face would shrink, and x is along the cell's first axis.", "excess_stress_N_per_m": {"xx": -1.2, "yy": -0.49, "xy": -0.59}}, "r²SCAN+rVV10_polarisation": {"the_crystal's_bound_charge_by_formal_charges": "2.96 e on each face of the cell (135 μC/cm²), positive on the top", "opposite_charge_of_the_moved_ions_e": 2, "cations'_mean_shift_against_the_anions_along_x_y_and_the_normal_A": {"in_the_crystal": [0.0, 0.0, 0.64], "in_the_film's_middle": [0.0, 0.0, 0.552]}, "about_that_shift": "The film's is the crystal's, plus the mean change in each middle cation's offset from the centre of the 5 anions that are its nearest in the unstrained crystal.", "that_shift_in_the_middle_along_the_crystal's_as_percent_of_it": 86}, "levels_eV": {"the_top's_vacuum_over_the_bottom's": {"r²SCAN+rVV10": -3.01, "r²SCAN": -3.06, "PBEsol": -2.67, "LDA": -2.62}, "a_triplet's_energy_over_this_state_in_r²SCAN+rVV10": "about 1.8. "}, "r²SCAN+rVV10_structure": {"about": "Coordinations are Hoppe's effective ones, with their weighted bond lengths. An anion's charge is Bader's, with its hydrogens'. A face's anions are those down to 1.2 Å under its outer layer of cations.", "space_group_within_0.05_A": "P1", "its_cut_leaves_two_like_faces": false, "the_crystal": {"coordination": 4.0, "bond_A": 1.949, "bader_charge_e": 1.62, "anions": ["8 N on 4 cations at 1.95 Å, -1.62 e"]}, "layers_of_cations_from_the_top": {"coordination": [4.1, 3.8, 3.9, 3.9, 3.9, 3.8], "bond_A": [1.983, 1.935, 1.94, 1.94, 1.939, 1.923], "bader_charge_e": [1.65, 1.63, 1.63, 1.63, 1.63, 1.64]}, "spacings_between_them_A": [2.693, 2.573, 2.578, 2.577, 2.582], "their_changes_from_the_crystal's_percent": [3.8, -0.8, -0.6, -0.6, -0.5], "each_face's_anions_and_any_foreign_ones_inside": {"top": ["3 N on 4 cations at 1.99 Å, -1.58 e", "1 NH2 on 2 cations at 2.10 Å, -0.55 e", "1 O on 3 cations at 2.02 Å, -1.27 e", "1 O on 4 cations at 1.99 Å, -1.33 e"], "bottom": ["2 N on 3 cations at 1.86 Å, -1.56 e", "2 NH on 3 cations at 1.95 Å, -1.08 e"]}, "cell_A": [[6.369, 0.0, 0.0], [3.185, 5.516, 0.0], [0.0, 0.0, 30.6]], "fractional_positions": {"H": "0.0921 0.1887 0.7719; 0.9068 0.0809 0.7699; 0.3362 0.3301 0.2281; 0.8362 0.3301 0.2281", "N": "0.0109 0.1260 0.7512; 0.1617 0.6678 0.6933; 0.6602 0.6552 0.6838; 0.6799 0.1659 0.6777; 0.8364 0.8273 0.5989; 0.3332 0.8293 0.5986; 0.3347 0.3392 0.5977; 0.8344 0.3355 0.5961; 0.1700 0.1650 0.5142; 0.6689 0.1639 0.5139; 0.6668 0.6678 0.5131; 0.1666 0.6674 0.5128; 0.8354 0.3317 0.4300; 0.3354 0.3318 0.4297; 0.3344 0.8334 0.4288; 0.8344 0.8331 0.4287; 0.6696 0.6630 0.3453; 0.1697 0.6631 0.3453; 0.1669 0.1687 0.3449; 0.6670 0.1687 0.3449; 0.8348 0.8327 0.2634; 0.3348 0.8328 0.2633; 0.3343 0.3339 0.2614; 0.8343 0.3339 0.2614", "O": "0.4884 0.0280 0.7401; 0.1693 0.1765 0.6749", "Ga": "0.3234 0.8658 0.7106; 0.7989 0.8475 0.7023; 0.3591 0.3139 0.7021; 0.8422 0.3232 0.6997; 0.1663 0.6672 0.6200; 0.6656 0.6631 0.6177; 0.6714 0.1658 0.6142; 0.1692 0.1676 0.6108; 0.8361 0.8299 0.5324; 0.3350 0.8296 0.5318; 0.3346 0.3364 0.5314; 0.8334 0.3348 0.5308; 0.1695 0.1644 0.4478; 0.6690 0.1639 0.4477; 0.6673 0.6677 0.4470; 0.1672 0.6673 0.4468; 0.8345 0.3335 0.3641; 0.3345 0.3336 0.3640; 0.3354 0.8315 0.3622; 0.8355 0.8314 0.3621; 0.6726 0.1575 0.2794; 0.1725 0.1575 0.2794; 0.6629 0.6764 0.2781; 0.1630 0.6765 0.2781"}}, "notes_on_the_results": {"doubts": ["The gap of the film is closed in r²SCAN+rVV10, so electrons may have moved between its faces or into empty states. Its k-mesh is then too coarse, so its energies and the vacuum's step are unsure, and no band edge is given.", "By formal charges, the crystal's polarisation and any moved ions leave over 11 μC/cm² on each face. So its energy and stress include those of the field and the changed polarisation throughout it, and aren't its faces' own."]}, "run_times": ["a crystal's r²SCAN+rVV10 relaxation in VASP, with steps from PET-MAD (4 atoms): 391 s on 8 vCPUs (AMD EPYC).", "a search of the faces with the learned potential PET-MAD, 5 runs (12 to 54 atoms): 56 to 397 s each on 16 vCPUs (AMD EPYC, Intel Xeon).", "a film's r²SCAN+rVV10 relaxation in VASP, with steps from PET-MAD, 5 runs (54 atoms): 1,141 to 3,801 s each on 32 vCPUs (AMD EPYC, Intel Xeon).", "relaxations with the learned potential PET-MAD, 3 runs (12 to 54 atoms): 25 to 34 s each on 8 vCPUs (AMD EPYC, Intel Xeon).", "a film's single points in VASP, in r²SCAN+rVV10, r²SCAN, PBEsol and the LDA, with Bader's charges by critic2 (54 atoms): 3,336 s on 32 vCPUs (Intel Xeon).", "a film's r²SCAN+rVV10 single point in VASP, as a triplet (54 atoms): 1,197 s on 32 vCPUs (Intel Xeon).", "a crystal's single points in VASP, in r²SCAN+rVV10, r²SCAN, PBEsol and the LDA, with Bader's charges by critic2 (16 atoms): 402 s on 16 vCPUs (AMD EPYC).", "a crystal's single points in VASP, in r²SCAN+rVV10, r²SCAN, PBEsol and the LDA, with Bader's charges by critic2, 2 runs (4 atoms): 160 to 286 s each on 8 vCPUs (AMD EPYC).", "a film's r²SCAN+rVV10 relaxation in VASP, with steps from PET-MAD, 3 runs (12 atoms): 466 to 2,249 s each on 8 vCPUs (AMD EPYC, Intel Xeon).", "a film's single points in VASP, in r²SCAN+rVV10, r²SCAN, PBEsol and the LDA, with Bader's charges by critic2 (12 atoms): 1,601 s on 8 vCPUs (AMD EPYC).", "a film's r²SCAN+rVV10 single point in VASP, as a triplet (12 atoms): 935 s on 8 vCPUs (AMD EPYC).", "a molecule's r²SCAN+rVV10 relaxation in VASP, and its single points in the other functionals (3 atoms): 457 s on 16 vCPUs (AMD EPYC).", "a crystal's one-shot HSE06 single point in VASP, after one in r²SCAN+rVV10 (4 atoms): 320 s on 8 vCPUs (AMD EPYC).", "a crystal's one-shot HSE06 single point in VASP, after one in r²SCAN+rVV10 (16 atoms): 633 s on 16 vCPUs (AMD EPYC)."]}